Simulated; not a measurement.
{"formula": "ReSi", "space_group": "P2_13", "property": "relaxed structure and ground state", "method": {"name": "PBE", "program": "VASP 6.6.1", "in_general": "The crystal is relaxed with density functional theory in VASP, a plane-wave PAW code, using PBE, a GGA functional, with spin. DFT starts from a learned potential's guess (PET-MAD or PET-OMat) where that lies near the starting structure, and from the starting structure too where the guess goes far. A few collinear magnetic orders are tried wherever a moment survives, and the relaxation keeps the starting symmetry unless such an order lowers it. All this is at 0 K, for perfectly ordered crystals, without zero-point energy, spin–orbit coupling, a Hubbard U or long-range dispersion forces. VASP gives the energies, forces and stresses, and our own optimiser moves the atoms and the cell, with the stress corrected for the finite cutoff."}, "values": {"volume_Å3_per_atom": 13.81, "density_g_per_cm3": 12.88, "formation_energy_eV_per_atom": -0.285, "band_gap_eV": 0.0, "magnetic_order": "none"}, "structure": {"cell": {"a": 4.798}, "sites": [["Re", "4a", 0.1159, 0.1159, 0.1159], ["Si", "4a", 0.4055, 0.4055, 0.4055]], "relaxed_in": "PBE", "starting_structure": "a measured one from the Crystallography Open Database", "before_relaxation": {"space_group": "P2_13", "cell": {"a": 4.775}, "sites": [["Re", "4a", 0.11, 0.11, 0.11], ["Si", "4a", 0.41, 0.41, 0.41]]}}, "measured": ["Measured at an unlisted temperature: a = 4.775 Å (McNees and Searcy, Journal of the American Chemical Society 77, 5290, 1955; COD 4124670). The relaxed volume is 1.4% larger. In the measured cell, the relaxed fractional coordinates put every atom within 0.05 Å of its measured place."], "notes_on_the_results": {"notes": ["Relaxed ReSi: space group P2_13, 8 atoms in the primitive cell, 13.81 Å³ per atom, 12.88 g/cm³", "Neighbours: Re has 7 Si (1 at 2.41, 3 at 2.51 and 3 at 2.70 Å) and 6 Re at 2.94 Å. Si has 7 Re (1 at 2.41, 3 at 2.51 and 3 at 2.70 Å). The shortest Si–Si distance is 2.97 Å.", "Formation energy: −0.285 eV per atom, from hcp Re (space group P6_3/mmc) and Si (space group Fd-3m).", "Magnetism: no moments. No lower state came from starting with parallel spins.", "Band gap (PBE): none, so it is a metal. The density of states at the Fermi level, averaged over about 0.1 eV, is 0.68 per eV per atom."]}, "run_times": {"this_calculation": ["VASP, PBE single point, 4 runs (8 atoms): from 20 s (432 k-points) to 40 s (250 k-points, spin-polarised, light settings) on 16 vCPUs (AMD EPYC), summing to 1.9 min.", "The learned potential PET-OMat, finite-difference Hessian to precondition DFT's relaxation (8 atoms): 8 s on 4 vCPUs (Intel Xeon).", "VASP, PBE relaxation (8 atoms, 250 k-points, 2 steps): 27 s on 16 vCPUs (AMD EPYC).", "VASP, PBE single point with band energies (8 atoms, 432 k-points, bands at 69 k-points): 39 s on 16 vCPUs (AMD EPYC).", "Together these used 48 vCPU-minutes."]}}